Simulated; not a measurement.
{"formula": "YbAmO4", "space_group": "R-3m", "property": "plasma frequency and Fermi velocity", "method": {"name": "r²SCAN", "program": "The DFT code and BoltzTraP2 26.3.1", "known_error": "In our tests on 28 metals, its plasma frequencies missed the measured ones by 13% in the median and were mostly too high, most of all in the magnets Fe and FeSn, at 1.7 and 2.6 times the measured."}, "notes": ["BoltzTraP2 interpolated the bands from 826 irreducible k-points. The sums over the Fermi surface are at 300 K, without spin–orbit coupling. The plasma frequency is Drude's, unscreened. All electrons are taken to have one mean free path λ, which isn't calculated. Correlations that make electrons heavier are left out.", "In reality an actinide's 5f bands are much changed by spin–orbit coupling and by correlation, which are left out, so these figures are only a rough guide wherever those bands reach the Fermi level.", "These are the figures of the magnetic order that is given, and can change much with that order.", "The remaining notes are on the crystal's structure and ground state.", "Nearly all the compounds of Am from which the hull is built are copies of like elements' compounds, so a missing competing phase is likelier than usual.", "r²SCAN binds trivalent Yb too weakly, by about 0.6 eV for each Yb atom beyond its usual error, and divalent YbCl₂ by 0.4, in our tests against measurement. It also puts Yb's filled 4f levels too high, which narrows the gap of a compound of divalent Yb or closes it.", "A partly filled 5f shell has several states in r²SCAN, and a calculation can end in one that is up to 0.1 eV per atom above the lowest, with another gap and another ranking of the magnetic orders. In our tests against measurement, r²SCAN bound trivalent americium too weakly, by about 0.8 eV for each Am atom, and tetravalent by 0.4. So it can make americium divalent where it really isn't.", "The ground state's moments on americium are the spins alone, without the orbital moments that spin–orbit coupling brings. In trivalent americium, the usual kind, the orbital moment cancels the spin, so americium may really have no moment.", "r²SCAN can give a metal moments that are too large, or that the real one lacks, and can choose the wrong order."], "caution": "The crystal's structure or ground state is in some doubt; see the notes after the results.", "values": {"plasma_frequency_eV": 1.7, "rms_fermi_velocity_1e5_m_per_s": 2.25, "resistivity_times_mean_free_path_1e-16_ohm_m2": 40.0, "lowest_plasma_frequency_eV": 0.44, "highest_plasma_frequency_eV": 2.06, "resistivity_times_mean_free_path_along_best_axis_1e-16_ohm_m2": 27.3, "resistivity_times_mean_free_path_along_worst_axis_1e-16_ohm_m2": 564, "spin_polarisation_of_current_percent": 100}, "structure": {"cell": {"a": 3.789, "c": 17.837}, "sites": [["Yb", "3a", 0, 0, 0], ["Am", "3b", 0, 0, 0.5], ["O", "6c", 0, 0, 0.1299], ["O", "6c", 0, 0, 0.3793]], "relaxed_in": "r²SCAN", "starting_structure": "a guess, made by putting other elements into another crystal's structure, with its cell estimated from like compounds, by learned potentials and a fit to DFT's volumes"}, "ground_state": {"method": "r²SCAN", "program": "dft", "energy_above_hull_meV_per_atom": 0, "magnetic_order": "ferrimagnetic"}, "notes_on_the_results": {"notes": ["The plasma frequency is 2.06 eV in the ab plane and 0.44 along c, with a root mean square of 1.70.", "The resistivity times λ is 27.3 × 10⁻¹⁶ Ω m² in the ab plane and 564 along c, with a harmonic mean of 40.0.", "The mean plasma frequency is 1.70 eV for the majority spin and 0.00 eV for the minority spin, which add in squares. In these sums the two spins have 0.27 and 0.00 states per eV and atom. With one relaxation time, the current's spin polarisation is 100%, in favour of the majority spin.", "The remaining notes are on the crystal's structure and ground state.", "Two compounds that might be among its lowest competing phases, Yb₅Am₅O₁₉ (structure by analogy, space group P1, with 29 atoms in its primitive cell) and Yb₅Am₅O₁₉ (structure by analogy, space group Cm, with 29 atoms in its primitive cell), went uncalculated, so the energy above the hull may be too low.", "r²SCAN puts the filled 5f levels of americium too high and the empty ones too low, which can close a gap, and then makes its magnetic order unreliable. Such salts are usually insulators, so the real crystal may well have a gap."]}, "run_times": {"this_property": ["r²SCAN single point with band energies, 5 runs (6 atoms, 1,323 k-points, spin-polarised): from 32 s (bands at 290 k-points) to 49 s (bands at 320 k-points) on 16 vCPUs (Intel Xeon), summing to 3.2 min.", "BoltzTraP2, band interpolation and Boltzmann transport, 3 runs (6 atoms, 5 bands): from 4 s (132 irreducible k-points) to 9 s (826 irreducible k-points) on 4 vCPUs (AMD EPYC), summing to 19 s.", "Together these used 52 vCPU-minutes."]}}